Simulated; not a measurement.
{"formula": "K2LiIrCl6", "space_group": "P-3m1", "property": "refractive index and optical absorption", "method": {"name": "r²SCAN+rVV10 by independent particles, moved to HSE06's gap, without excitons, local fields, phonons or spin–orbit coupling", "program": "dft", "known_error": "In our tests on 54 crystals with direct gaps over 1.2 eV, it missed the refractive index measured below the gap by 3% on average, while Abbe numbers were about a quarter too high, and absorption near the edge was often only half the measured."}, "notes": ["If p, d or f levels of Ir form a band edge, spin–orbit coupling mixes them, which can brighten a weak or forbidden transition, though not one that parity forbids, and can shrink the spread between polarisations.", "If this gap lies between the filled and the empty d levels of Ir, excitations within that shell can absorb light far below it.", "The onsets share the error of HSE06's gap. We have no test on such crystals, and in our tests on nine compounds of Pd, Pt or Ir without moments, none an oxide, fluoride or chloride, HSE06 missed the measured gap by 0.3 eV on average, either way.", "The remaining notes are on the crystal's structure and ground state.", "In our tests on compounds of Rh, Ir, Pd, Pt or Au with oxygen or a halogen, the gap in r²SCAN+rVV10 was typically 30 to 50% narrower than HSE06's, which may itself be too wide."], "caution": "Some of these results are doubtful; see the notes after them.", "values": {"refractive_index_at_long_wavelengths": 1.8, "electronic_permittivity": 3.25, "refractive_index_at_589_nm": 1.84, "birefringence_at_long_wavelengths": 0.006, "birefringence_at_589_nm": 0.006, "abbe_number": 32, "onset_of_direct_absorption_at_1_per_μm_eV": 3.74, "onset_above_band_gap_eV": 0.32, "onset_of_direct_absorption_at_10_per_μm_eV": 5.49, "direct_absorption_at_589_nm_per_μm": 0, "efficiency_of_an_ideal_solar_cell_0.5_μm_thick_by_direct_absorption_percent": 0.6}, "structure": {"cell": {"a": 6.794, "c": 5.947}, "sites": [["K", "2d", "1/3", "2/3", 0.2909], ["Li", "1a", 0, 0, 0], ["Ir", "1b", 0, 0, 0.5], ["Cl", "6i", 0.1628, 0.8372, 0.731]], "relaxed_in": "r²SCAN+rVV10", "starting_structure": "a calculated one, made by putting other elements into a structure from the Materials Project or the Crystallography Open Database and relaxing it with the learned potential PET-OMat"}, "ground_state": {"method": "r²SCAN+rVV10", "program": "dft", "energy_above_hull_meV_per_atom": 0, "magnetic_order": "none"}, "notes_on_the_results": {"notes": ["Every transition is moved up by 1.19 eV, which makes the least direct gap 3.46 eV, as in HSE06. The band gap in HSE06 is 3.42 eV, and without phonons nothing is absorbed between the two.", "The transition across r²SCAN+rVV10's least direct gap, at L, is forbidden or nearly so: its Kane energy 2|p|²/m is under 0.01 eV. The first transition at that point whose mean Kane energy is 1 eV or more lies 2.57 eV higher.", "Some polarisation reaches 1 per μm at 3.70 eV, and at 3.80 eV all of them do, a spread of 0.10 eV. By axis, it is first reached at 3.80 eV across c and 3.70 eV along c.", "Up to 10 eV, the mean ε₂, smoothed by 0.1 eV, has peaks of 0.23 at 4.0 eV, 4.6 at 6.1 eV and 4.5 at 7.8 eV.", "Spin–orbit coupling, which is left out, narrows the least direct gap by 0.11 eV, and may move the onsets by as much."]}, "run_times": {"this_property": ["HSE06 single point (10 atoms, 48 k-points): 9 s on 16 vCPUs (AMD EPYC).", "r²SCAN+rVV10 single point with independent-particle optics (10 atoms, 80 k-points, 90 bands, k·p interpolation between the k-points): 24 s on 4 vCPUs (AMD EPYC).", "r²SCAN+rVV10 single point with independent-particle optics (10 atoms, 80 k-points, 1 k-point for the optics, 23 empty bands): 12 s on 4 vCPUs (AMD EPYC).", "Together these used 4.8 vCPU-minutes."]}}